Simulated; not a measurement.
{"formula": "CH2O2", "space_group": "Pna2_1", "property": "band gap under pressure", "method": {"name": "r²SCAN+rVV10, from cells of slightly less and more volume with the shape and atoms relaxed, at 0 K", "program": "dft", "known_error": "In our tests of r²SCAN on nine mostly stiff crystals without moments, the gap's dE/d ln V was on average 1.0 eV from the measured one and its dE/dP 7 meV per GPa, though a soft crystal's error per GPa can be many times that."}, "notes": ["Its molecules, chains or layers are only weakly bound to one another, so the modulus, and any slope per GPa, is rough.", "The remaining notes are on the crystal's structure and ground state.", "In a crystal of molecules, the gap in r²SCAN+rVV10 was typically 35 to 45% narrower than by G₀W₀ in our tests."], "caution": "Some of these results are doubtful; see the notes after them.", "structure": {"cell": {"a": 10.073, "b": 3.391, "c": 5.298}, "sites": [["C", "4a", 0.1583, 0.2028, 0], ["H", "4a", 0.1046, 0.0887, 0.1639], ["H", "4a", 0.14, 0.4794, 0.6883], ["O", "4a", 0.0829, 0.3769, 0.8346], ["O", "4a", 0.221, 0.6671, 0.4745]], "relaxed_in": "r²SCAN+rVV10", "starting_structure": "a calculated one from the Materials Project"}, "values": {"gap_slope_with_pressure_meV_per_GPa": -21.7, "gap_slope_with_log_volume_eV": 0.29, "least_direct_gap_slope_with_log_volume_eV": -0.29, "hydrostatic_bulk_modulus_GPa": 13.3}, "ground_state": {"method": "r²SCAN+rVV10", "program": "dft", "energy_above_hull_meV_per_atom": 119, "band_gap_eV": 5.53, "magnetic_order": "none"}, "notes_on_the_results": {"notes": ["With 2% less and more volume (steps of 0.02 in ln V), and the shape and atoms relaxed, the pressure changes by +0.29 and −0.24 GPa, which is a bulk modulus of 13.3 GPa. Each 1% of volume changes a by 0.36%, b by 0.48% and c by 0.16%.", "The r²SCAN+rVV10 gap changes by −6 meV when squeezed and by +6 meV when stretched, so dE/d ln V is 0.29 eV and dE/dP is −21.7 meV per GPa.", "The least direct gap changes by +7 meV when squeezed and by −5 meV when stretched, so its dE/d ln V is −0.29 eV and its dE/dP is 22.1 meV per GPa.", "A slope of under 1 eV in the volume is within the method's error, so even its sign is unsure."]}, "run_times": {"this_property": ["r²SCAN+rVV10 relaxation in a fixed cell, 6 runs (20 atoms, 216 k-points): from 12 s (1 step) to 28 s (8 steps) on 16 vCPUs (Intel Xeon), summing to 1.9 min.", "r²SCAN+rVV10 single point with band energies, 3 runs (20 atoms, 60 k-points, bands at 32 k-points): 7 s each on 16 vCPUs (Intel Xeon), summing to 21 s.", "Together these used 35 vCPU-minutes."]}}